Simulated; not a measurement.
{"guest": "B", "face": "tetragonal WSi₂(112)", "about": "B in place of Si, from the face inwards. That bears on whether it gathers at the face of a growing film of WSi2, or is buried in it. The face was cut from the crystal with a = 3.23, c = 7.86 Å, with Si outermost. Its outer atoms shift off their symmetric places, in patterns that lie within 0.02 eV a cell of one another.", "method": "Plane-wave PAW DFT in VASP 6.6.1, with its usual datasets at 450 eV. rev-vdW-DF2 made the structures, from the proposals of the learned potential PET-MAD. RPBE, BEEF-vdW and r²SCAN+rVV10 are single points on those, with all lengths scaled to each one's own lattice. The face is an ideal one, in a small cell with no other defect, and energies are electronic unless they say otherwise. The slab is W20Si48, 10.4 Å thick with its lowest 20 atoms held, in a cell of 0.83 nm² by 24 Å. Its k-mesh is 3×2 shifted for structures and 4×4 shifted for energies, which are extrapolated from a Gaussian smearing of 0.2 eV, and have a dipole correction. The slab's runs have no spin, and each state was tested for a magnet from one start in rev-vdW-DF2. Against rev-vdW-DF2's, lengths are +0.5% in RPBE, +0.0% in BEEF-vdW, -0.6% in r²SCAN+rVV10. The guest is counted from BH3 less 3/2 H2, in the gas, and the atom that it replaces from solid Si, which needn't be in equilibrium with this compound.", "search": "One Si atom was replaced in each of 4 of its planes. At each site, PET-MAD relaxed 32 starts up to 1.5 Å off the site, and DFT the lowest one or two that stayed within 2.4 Å of it and left the other atoms on theirs. Any structure in which whole planes of the film had slid was set aside, even if lower, since these values are for the unfaulted film. The guest may be lower between the atoms, on top of the face, or where a neighbour has filled the site, none of which is sought here, and nor is any barrier.", "known_errors": ["Our check against measurements, mostly quoted ones, had only lone atoms in pure metals, with no halogen and only two on a lattice site. It added the interstitials' zero-point energies. For the deepest H's energy against the enthalpy of solution in the bulk, in 14 cases (H), rev-vdW-DF2 was off by a mean 0.11 eV (24% of their mean size), and by 21% in the changes between them, which met our mark. The first figure is 42% in RPBE, 52% in BEEF-vdW and 23% in r²SCAN+rVV10. For the face's state against the deepest, beside the enthalpy of segregation, in 15 cases (C, S, Si and H), rev-vdW-DF2 was off by a mean 0.29 eV (23% of their mean size), and by 56% in the changes between them, which missed our mark. The first figure is 25% in RPBE, 25% in BEEF-vdW and 30% in r²SCAN+rVV10. Those on a lattice site were off by 0.70 eV (50%) and 0.75 eV (79%), against measurements that we had marked beforehand as weak.", "In random samples, the differences between a case's states and tops moved by a mean 0.01 eV (1% of their mean size) and at most 0.10 eV, in 174 cases, with two more k-points each way in rev-vdW-DF2. Lone atoms' formation energies then moved by a mean 0.01 eV (1% of their mean size) and at most 0.14 eV, in 171 cases. The Bader charges' grid wasn't tested.", "Our DFT code, a second code with its own datasets, differed on the energies between states and tops by a mean 0.02 eV (1% of their mean size) and at most 0.14 eV, in 122 cases, and in r²SCAN+rVV10 by a mean 0.02 eV (1% of their mean size) and at most 0.15 eV, in 122 cases. It didn't repeat the formation energies.", "On lattice sites, a larger slab moved those differences in rev-vdW-DF2 by a mean 0.11 eV (13% of their mean size) and at most 0.53 eV, in 18 cases, and the formation energies by a mean 0.09 eV (5% of their mean size) and at most 0.59 eV, in 20 cases.", "Between the atoms, a larger slab moved those differences in rev-vdW-DF2 by a mean 0.08 eV (4% of their mean size) and at most 0.37 eV, in 9 cases, and the formation energies by a mean 0.05 eV (4% of their mean size) and at most 0.20 eV, in 9 cases.", "With three times the starts, on the same potential, 1 of 119 states and 1 of 15 tops were new or over 0.05 eV lower."], "sites": [{"site_under_the_outermost_atoms_Å": 0.0, "the_guest_lies": "beside or over the vacancy, rather than in it", "formation_energy_eV": {"rev-vdW-DF2": -0.39, "RPBE": -0.2, "BEEF-vdW": -0.3, "r²SCAN+rVV10": -0.46, "range": "0.26 eV, 77% of their mean size", "signs": "agree"}, "energy_over_that_at_4.4_Å_eV": {"rev-vdW-DF2": -0.97, "RPBE": -1.04, "BEEF-vdW": -1.1, "r²SCAN+rVV10": -1.18, "range": "0.21 eV, 20% of their mean size", "signs": "agree"}, "in_rev-vdW-DF2": {"move_off_the_site_Å": 1.49, "height_over_the_clean_face's_outermost_atoms_Å": -1.03, "nearest_neighbours_Å": {"Si": [1.98, 1.98, 1.99], "W": [2.45]}, "bader_charge_e": -1.56, "largest_move_of_a_film_atom_Å": 0.33, "it_and_its_neighbours_Å": "B 0.00 0.00 -1.03; Si 1.24 -0.10 -2.57; Si -1.36 -1.27 -1.70; Si -1.26 1.37 -0.33; W 1.03 2.22 -1.23"}}, {"site_under_the_outermost_atoms_Å": 0.5, "the_guest_lies": "in the site", "formation_energy_eV": {"rev-vdW-DF2": -0.32, "RPBE": -0.07, "BEEF-vdW": -0.16, "r²SCAN+rVV10": -0.27, "range": "0.25 eV, 122% of their mean size", "signs": "agree"}, "energy_over_that_at_4.4_Å_eV": {"rev-vdW-DF2": -0.9, "RPBE": -0.92, "BEEF-vdW": -0.95, "r²SCAN+rVV10": -0.99, "range": "0.09 eV, 10% of their mean size", "signs": "agree"}, "in_rev-vdW-DF2": {"move_off_the_site_Å": 0.36, "height_over_the_clean_face's_outermost_atoms_Å": -0.8, "nearest_neighbours_Å": {"Si": [2.18, 2.18, 2.19], "W": [2.34, 2.43, 2.44]}, "bader_charge_e": -0.9, "largest_move_of_a_film_atom_Å": 0.75, "it_and_its_neighbours_Å": "B 0.00 0.00 -0.80; Si 1.59 -1.36 -0.19; Si -1.59 -1.37 -0.19; Si 0.00 2.06 -1.55; W 0.00 -0.24 -3.14; W -2.23 0.87 -1.22; W 2.24 0.87 -1.22"}}, {"site_under_the_outermost_atoms_Å": 2.5, "the_guest_lies": "in the site", "formation_energy_eV": {"rev-vdW-DF2": -0.1, "RPBE": 0.15, "BEEF-vdW": 0.12, "r²SCAN+rVV10": 0.02, "range": "0.25 eV, of values near zero", "signs": "differ"}, "energy_over_that_at_4.4_Å_eV": {"rev-vdW-DF2": -0.68, "RPBE": -0.7, "BEEF-vdW": -0.67, "r²SCAN+rVV10": -0.7, "range": "0.03 eV, 4% of their mean size", "signs": "agree"}, "in_rev-vdW-DF2": {"move_off_the_site_Å": 0.45, "height_over_the_clean_face's_outermost_atoms_Å": -2.76, "nearest_neighbours_Å": {"Si": [2.19, 2.21], "W": [2.33, 2.39, 2.4, 2.41]}, "bader_charge_e": -0.72, "largest_move_of_a_film_atom_Å": 0.63, "it_and_its_neighbours_Å": "B 0.00 0.00 -2.76; Si 0.00 1.92 -3.81; Si -0.16 -0.51 -0.61; W -0.01 -0.37 -5.05; W 0.00 1.88 -1.29; W 2.25 0.75 -3.14; W -2.26 0.75 -3.13"}}, {"site_under_the_outermost_atoms_Å": 4.4, "the_guest_lies": "in the site", "formation_energy_eV": {"rev-vdW-DF2": 0.58, "RPBE": 0.85, "BEEF-vdW": 0.79, "r²SCAN+rVV10": 0.73, "range": "0.27 eV, 37% of their mean size", "signs": "agree"}, "in_rev-vdW-DF2": {"move_off_the_site_Å": 0.2, "height_over_the_clean_face's_outermost_atoms_Å": -4.55, "nearest_neighbours_Å": {"Si": [2.41, 2.63, 2.64, 2.64, 2.78], "W": [2.49, 2.5, 2.52, 2.52, 2.8]}, "bader_charge_e": -0.51, "largest_move_of_a_film_atom_Å": 0.34, "it_and_its_neighbours_Å": "B 0.00 0.00 -4.55; Si 0.00 2.09 -5.76; W 0.00 2.08 -3.18; W 0.00 -0.15 -7.04; W 2.25 0.97 -5.12; W -2.25 0.97 -5.12; Si 0.00 -2.36 -5.72; Si 2.20 -1.26 -3.80; Si -2.20 -1.26 -3.81; Si -0.02 -0.14 -1.78; W 0.00 -2.42 -3.15"}}], "run_times": ["rev-vdW-DF2 single points on a crystal at several volumes in VASP, 2 runs (2 to 3 atoms): 327 to 395 s each on 16 vCPUs (AMD EPYC, Intel Xeon).", "RPBE single points on a crystal at several volumes in VASP, 2 runs (2 to 3 atoms): 23 to 76 s each on 16 vCPUs (AMD EPYC, Intel Xeon).", "BEEF-vdW single points on a crystal at several volumes in VASP, 2 runs (2 to 3 atoms): 395 to 552 s each on 16 vCPUs (AMD EPYC).", "r²SCAN+rVV10 single points on a crystal at several volumes in VASP, 2 runs (2 to 3 atoms): 250 to 367 s each on 16 vCPUs (AMD EPYC).", "a search with the learned potential PET-MAD, 5 runs (68 atoms): 49 to 108 s each on 16 vCPUs (AMD EPYC, Intel Xeon).", "rev-vdW-DF2 relaxation of a slab in VASP, with the learned potential PET-MAD choosing the steps, 8 runs (68 atoms): 355 to 2,398 s each on 16 vCPUs (AMD EPYC, Intel Xeon).", "rev-vdW-DF2 single point on a slab in VASP, with Bader's charges by critic2, 5 runs (68 atoms): 477 to 799 s each on 16 vCPUs (AMD EPYC, Intel Xeon).", "RPBE, BEEF-vdW and r²SCAN+rVV10 single points on a slab in VASP, 5 runs (68 atoms): 1,968 to 3,207 s each on 16 vCPUs (AMD EPYC, Intel Xeon).", "rev-vdW-DF2 test for spin in VASP, 5 runs (68 atoms): 784 to 1,163 s each on 16 vCPUs (AMD EPYC, Intel Xeon).", "rev-vdW-DF2 relaxation of a molecule, and its single points in four functionals, in VASP, 2 runs (2 to 4 atoms): 132 to 462 s each on 16 vCPUs (AMD EPYC)."]}